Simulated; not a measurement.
{"formula": "BiSc(PO4)2", "space_group": "P-3m1", "property": "effective masses", "method": {"name": "r²SCAN without spin–orbit coupling or phonons, as the bare bands' conductivity masses, averaged over each edge's carriers at 300 K", "program": "The DFT code and BoltzTraP2 26.3.1"}, "notes": ["A carrier's mass is the harmonic mean over directions.", "The distance to the next band is the least at one k-point, among the states within 0.1 eV of the edge.", "Spin–orbit coupling on its heavy atoms can change the masses markedly.", "The remaining notes are on the crystal's structure and ground state.", "With spin–orbit coupling a gap in r²SCAN is usually too narrow, so it needn't be nearer the real one than the gap without."], "caution": "Some of these results are doubtful; see the notes after them.", "structure": {"cell": {"a": 5.178, "c": 6.727}, "sites": [["Bi", "1a", 0, 0, 0], ["Sc", "1b", 0, 0, 0.5], ["P", "2d", "1/3", "2/3", 0.2148], ["O", "2d", "1/3", "2/3", 0.9895], ["O", "6i", 0.1716, 0.8284, 0.2932]], "relaxed_in": "r²SCAN", "starting_structure": "a calculated one from the Alexandria database"}, "values": {"electron_mass_mₑ": 2.0, "electron_masses_by_direction_mₑ": {"in the ab plane": 1.8, "along c": 2.4}, "electron_density_of_states_mass_mₑ": 5.8, "effective_density_of_conduction_states_at_300_K_per_cm3": 3.5e+20, "conduction_bottom_at": "L", "distance_to_the_next_conduction_band_eV": 0.52, "hole_mass_mₑ": 4.1, "hole_masses_by_direction_mₑ": {"in the ab plane": 3.0, "along c": 15}, "hole_density_of_states_mass_mₑ": 5.5, "effective_density_of_valence_states_at_300_K_per_cm3": 3.3e+20, "valence_top_at": "Γ", "distance_to_the_next_valence_band_eV": 0.09}, "ground_state": {"method": "r²SCAN", "program": "dft", "energy_above_hull_meV_per_atom": 93, "magnetic_order": "none"}, "notes_on_the_results": {"notes": ["With spin–orbit coupling the conduction bottom is at A, so the electrons' masses may differ from these.", "The remaining notes are on the crystal's structure and ground state.", "Without spin–orbit coupling, a wide gap in r²SCAN of an oxide of Bi is typically within about 10% of the measured edge of absorption."], "on_the_method": {"known_error": "We have no test on bands as narrow as its holes', whose masses depend strongly on the functional, and whose real carriers often hop as small polarons."}}, "run_times": {"this_property": ["r²SCAN single point with band energies, 2 runs (12 atoms, 72 k-points): 7 s (bands at 1 k-point) and 9 s (bands at 50 k-points) on 4 vCPUs (AMD EPYC).", "r²SCAN single point with band energies, 4 runs (12 atoms, 72 k-points): from 7 s (bands at 138 k-points) to 16 s (bands at 320 k-points) on 16 vCPUs, summing to 40 s.", "BoltzTraP2, band interpolation and Boltzmann transport (12 atoms, 8 bands, 430 irreducible k-points): 11 s on 4 vCPUs (AMD EPYC).", "Together these used 12 vCPU-minutes."]}}